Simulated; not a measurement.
{"formula": "Ba7Mg2Au2", "space_group": "Cmmm", "property": "magnetic ground state among collinear orders", "method": {"name": "r²SCAN", "program": "dft", "known_error": "On metals with no moment on V to Ni or in an f shell in our tests, it told rightly whether a magnet has a net moment or is an antiferromagnet in 4 of 7, gave moments to 7 of 18 that have no magnetic order, and made weak magnets' moments several times too large. Its competing phases and elements may have used any of our builds. Put on one zero, their energies agreed within 0.13 meV per atom in nine of ten, but about one magnetic run in fifty ended in another state."}, "notes": ["The moments are spins alone, and a site's is that within a sphere whose radius is about 0.4 of its atom's shortest bond.", "A label such as Ba1 counts that element's sites, in the structure's order.", "The values with spin–orbit coupling rest on a further run, with no atom moved and the spins started along c. All the others leave it out.", "The polarisation is averaged over about 0.1 eV.", "r²SCAN can give a metal moments that are too large, or that the real one lacks, and can choose the wrong order."], "caution": "Some of these results are doubtful; see the notes after them.", "structure": {"cell": {"a": 9.508, "b": 13.129, "c": 8.289}, "sites": [["Ba", "2a", 0, 0, 0], ["Ba", "4l", 0, 0.5, 0.2427], ["Ba", "8m", 0.25, 0.25, 0.2557], ["Mg", "4h", 0.1599, 0, 0.5], ["Au", "4i", 0, 0.2895, 0]], "relaxed_in": "r²SCAN", "starting_structure": "a calculated one from the Alexandria database"}, "values": {"magnetic_order": "ferrimagnetic", "kind_of_order_is_decided_in_this_method": true, "net_moment_μB_per_formula_unit": 0.17, "magnetisation_T": 0.004, "site_moments_μB": {"Ba1": [0.07, -0.07], "Mg": [0.01, -0.04]}, "spin_polarisation_at_fermi_level_percent": 11, "with_spin_orbit": {"net_spin_moment_μB_per_formula_unit": 0.16}, "without_it_on_the_same_k_points": {"net_spin_moment_μB_per_formula_unit": 0.12}, "list_of_orders": [{"order": "weak moments", "energy_meV_per_magnetic_atom": -17.7}, {"order": "parallel spins", "energy_meV_per_magnetic_atom": -3.7}, {"order": "parallel spins with another filling of the orbitals", "energy_meV_per_magnetic_atom": 7.3}, {"order": "no moments", "energy_meV_per_magnetic_atom": 44}]}, "ground_state": {"method": "r²SCAN", "program": "dft", "energy_above_hull_meV_per_atom": 76}, "notes_on_the_results": {"notes": ["By their coarse meshes of k-points, the list's energies can be several meV off.", "Spins are parallel out to 6.78 Å, and opposed in half of the Ba1–Ba1 pairs at 8.11 Å and in none of the Mg–Mg pairs at 8.11 Å.", "This is the lowest state found from six collinear starts. The list's distances and energies, per magnetic atom, are from rougher runs with fewer k-points, on the structure relaxed from parallel spins. With the two compared states relaxed and with the full k-points, the best other state whose large spins aren't parallel, which has no moments, lies 58 meV per magnetic atom higher. The list leaves out further states, from +9.3 up. The atoms that count as magnetic here are 1/7 of the Ba and half of the Mg.", "In its magnetic order, a distortion shifts atoms by up to 0.02 Å, which is averaged out in the structure that is given."]}}